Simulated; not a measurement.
{"formula": "CuCd2TeO6", "space_group": "C2/m", "property": "refractive index and optical absorption", "method": {"name": "r²SCAN by independent particles, moved to HSE06's gap, without excitons, local fields, phonons or spin–orbit coupling", "program": "dft", "known_error": "We have no test on magnets, and in our tests on 54 other crystals with direct gaps over 1.2 eV, it missed the refractive index measured below the gap by 3% on average."}, "notes": ["In a magnet one shift for all transitions is crude, and those within an ion's own shell, which colour many such crystals, are missing. If p, d or f levels of Te form a band edge, spin–orbit coupling mixes them, which can brighten a weak or forbidden transition, though not one that parity forbids, and can shrink the spread between polarisations.", "The onsets share the error of HSE06's gap. In our tests on nine magnetic oxides of copper, HSE06's gap was always wider than the measured one, by 1.4 eV on average.", "The remaining notes are on the crystal's structure and ground state.", "r²SCAN can choose the wrong magnetic order, or give one to a crystal that really has none."], "caution": "The crystal's structure or ground state is in some doubt; see the notes after the results.", "structure": {"cell": {"a": 10.122, "b": 5.349, "c": 5.144, "beta": 120.3}, "sites": [["Cu", "2a", 0, 0, 0], ["Cd", "4i", 0.2467, 0, 0.7122], ["Te", "2d", 0, 0.5, 0.5], ["O", "4i", 0.2963, 0, 0.1691], ["O", "8j", 0.0715, 0.2476, 0.3232]], "relaxed_in": "r²SCAN", "starting_structure": "a calculated one from the Alexandria database"}, "values": {"refractive_index_at_long_wavelengths": 2.1, "electronic_permittivity": 4.43, "refractive_index_at_589_nm": 2.2, "refractive_index_at_589_nm_by_polarisation": {"at 5° from a": 2.06, "nearly perpendicular to the ab plane": 2.25, "along b": 2.29}, "birefringence_at_long_wavelengths": 0.141, "birefringence_at_589_nm": 0.223, "abbe_number": null, "onset_of_direct_absorption_at_1_per_μm_eV": 2.9, "onset_above_band_gap_eV": 0.28, "onset_of_direct_absorption_at_10_per_μm_eV": 2.95, "direct_absorption_at_589_nm_per_μm": 0, "efficiency_of_an_ideal_solar_cell_0.5_μm_thick_by_direct_absorption_percent": 5.2}, "ground_state": {"method": "r²SCAN", "program": "dft", "energy_above_hull_meV_per_atom": 26, "magnetic_order": "antiferromagnetic"}, "notes_on_the_results": {"notes": ["Every transition is moved up by 1.25 eV, which makes the least direct gap 2.66 eV, as in HSE06. The band gap in HSE06 is 2.61 eV, and without phonons nothing is absorbed between the two.", "The transition across r²SCAN's least direct gap is forbidden or nearly so: its Kane energy 2|p|²/m is under 0.01 eV. The first transition at that point whose mean Kane energy is 1 eV or more lies 1.09 eV higher.", "Some polarisation reaches 1 per μm at 2.88 eV, and at 3.25 eV all of them do, a spread of 0.37 eV. The first polarisation lies at 18° from b and the last at 18° from a, 88° apart.", "Up to 10 eV, the mean ε₂, smoothed by 0.1 eV, has peaks of 1.8 at 3.0 eV and 3.3 at 4.4 eV.", "The mean index rises by 0.1130 from 656 to 486 nm, for an Abbe number of 10.7, which doesn't count, since the crystal absorbs at or near those wavelengths.", "Sunlight (AM1.5G) offers 4.9 mA/cm² above the band gap of 2.61 eV, of which a film 500 nm thick on a mirror, with no reflection at its front, absorbs 2.4. With only the radiative loss of a perfect absorber with that gap, a film's efficiency would be 5.2%.", "The remaining notes are on the crystal's structure and ground state.", "Without a U, the gap in r²SCAN of a compound with moments on an open d shell can be several times too narrow."]}, "run_times": {"this_property": ["HSE06 single point with band energies (20 atoms, 32 k-points, bands at 5 k-points, spin-polarised): 27 s on 16 vCPUs (AMD EPYC).", "r²SCAN single point with independent-particle optics (20 atoms, 192 k-points, 166 bands, k·p interpolation between the k-points, spin-polarised): 2.4 min on 16 vCPUs (Intel Xeon).", "r²SCAN single point with independent-particle optics (20 atoms, 192 k-points, 1 k-point for the optics, 26 empty bands, spin-polarised): 1.8 min on 16 vCPUs (Intel Xeon).", "Together these used 74 vCPU-minutes."]}}